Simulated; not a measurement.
{"formula": "BaSrMgSbAs", "space_group": "Cmc2_1", "property": "piezoelectric response", "method": {"name": "r²SCAN+rVV10, from the Berry phases and stresses of strained cells, the Born charges and the vibrations at Γ, at 0 K, with the response to a field in r²SCAN", "program": "dft", "known_error": "In our tests of r²SCAN on three crystals like wurtzite, d₃₃ was 2 to 20% from the measured one, and a soft crystal's coefficients, or those whose electrons' and atoms' parts largely cancel, can be much further off."}, "notes": ["The coefficients are the independent ones of one domain, in Voigt's notation, with x along a and y in the plane of a and b. e is for a held strain, and d for a free crystal. Both change sign in the inverted crystal.", "The values leave out spin–orbit coupling.", "The remaining notes are on the crystal's structure and ground state.", "Without spin–orbit coupling, a narrow gap in r²SCAN+rVV10 of a compound of Sb, Te, Hg or Tl can be too wide as well as too narrow."], "structure": {"cell": {"a": 4.587, "b": 16.967, "c": 8.522}, "sites": [["Ba", "4a", 0, 0.0499, 0], ["Sr", "4a", 0, 0.2108, 0.3582], ["Mg", "4a", 0, 0.4008, 0.1473], ["Sb", "4a", 0, 0.4358, 0.8065], ["As", "4a", 0, 0.1755, 0.7173]], "relaxed_in": "r²SCAN+rVV10", "starting_structure": "a calculated one from the Open Quantum Materials Database"}, "values": {"largest_longitudinal_e_C_per_m2": 0.4, "largest_longitudinal_d_pC_per_N": 12.8, "largest_shear_d_pC_per_N": 28.1, "size_of_hydrostatic_d_pC_per_N": 0.7, "largest_longitudinal_g_mV_m_per_N": 90.9, "largest_thickness_coupling_k2_percent": 2.1, "largest_shear_thickness_coupling_k2_percent": 8.2, "largest_clamped_film_e31f_C_per_m2": 0.55, "largest_harvesting_figure_GPa": 2.2, "e_C_per_m2": {"e15": 0.04, "e24": -0.43, "e31": 0.19, "e32": -0.22, "e33": 0.1}, "d_pC_per_N": {"d15": 1.4, "d24": -28.1, "d31": 3.2, "d32": -6.5, "d33": 2.5}, "elastic_constants_GPa": {"C11": 71.9, "C12": 18.5, "C13": 28.4, "C22": 53.9, "C23": 26.4, "C33": 68.9, "C44": 15.3, "C55": 32.3, "C66": 25.5}}, "ground_state": {"method": "r²SCAN+rVV10", "program": "dft", "energy_above_hull_meV_per_atom": 50, "magnetic_order": "none"}, "notes_on_the_results": {"notes": ["The longitudinal e is largest in size along (x, y, z) = (0.00, 0.83, 0.55), at −0.40 C/m². Of that, +0.04 comes from the electrons with the atoms held, and −0.44 from the atoms' shifts.", "A plate's most nearly longitudinal thickness vibration has a coupling k² of up to 2.1%, with the plate's normal along (x, y, z) = (0.00, 0.85, 0.53). Along it, the static permittivity with the cell held is 15.0, and the stiffness against stretching is 56 GPa. A shear thickness vibration's k² is up to 8.2%, with the normal along b. Its motion is along (x, y, z) = (0.00, 0.00, 1.00), with an e of 0.43 C/m² in size and a stiffness at zero field of 15.3 GPa. The static permittivity along that normal is 15.2.", "In a film that its substrate holds in the plane, the transverse coefficient e₃₁,f, which is the charge on its faces for a stretch in the plane, is up to 0.55 C/m² in size, with the film's normal along (x, y, z) = (0.00, 0.87, 0.49). With that normal, e₃₁,f is +0.55 C/m² for a stretch along (x, y, z) = (0.00, −0.49, 0.87), against +0.26 for one across that. Of the +0.55, −0.02 comes from the electrons with the atoms held, and +0.57 from the atoms' shifts. The harvesting figure e₃₁,f²/ε is up to 2.2 GPa, with the normal along (x, y, z) = (0.00, 0.87, 0.50), where the film's relative permittivity is 15.4.", "In size, the largest longitudinal d is 12.8 pC/N, along (x, y, z) = (0.00, 0.83, 0.56). The largest voltage coefficient g of a plate with electrodes on its faces, which is d over the free crystal's permittivity, both along its normal, is 90.9 mV m/N, along (x, y, z) = (0.00, 0.82, 0.57). The largest shear coefficient of any cut is 28.1 pC/N in size, with the field along b, and the shear in a plane that contains the field. The hydrostatic coefficient, which is the polarisation that an equal pressure on all sides gives, is 0.7 pC/N in size. For a field along the polar axis, in whichever sense gives the larger result, the least of the three principal strain coefficients is −3.2 pC/N."]}, "run_times": {"this_property": ["r²SCAN+rVV10 finite-difference Γ-point phonons with their ground state (10 atoms, 80 k-points): 89 s on 16 vCPUs (AMD EPYC).", "r²SCAN DFPT permittivity and Born charges with their ground state (10 atoms, 80 k-points, further k-points of its own for the field's response): 59 s on 16 vCPUs (AMD EPYC).", "r²SCAN+rVV10 single point with Berry-phase polarisation (10 atoms, 196 k-points): 92 s on 4 vCPUs (Intel Xeon).", "r²SCAN+rVV10 single point with Berry-phase polarisation, 6 runs (10 atoms, 196 k-points): 11 to 34 s each on 16 vCPUs, summing to 1.7 min.", "Together these used 73 vCPU-minutes."]}}